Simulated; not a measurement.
{"material": "Ni(001) on ZrN(110) (rock salt structure)", "family": "metal films on conducting carbides and nitrides", "design": {"metal": "Ni(001)", "substrate": "ZrN(110)"}, "interface": "Ni(001) on ZrN(110) (rock salt structure)", "metal_structure": "fcc", "model": "A clean film on a clean face, at 0 K. It is strained to a common cell with at least six of its atoms to a layer, and never to a smaller one or a multiple of that, even where the two lattices match, so it usually meets the face at many different sites. The work of adhesion is the work to part them, or twice the metal's surface energy if that is less. The contact angle follows from it by the Young–Dupré equation.", "method": "r²SCAN+rVV10 with PAW at 450 eV, in the DFT code. The learned potential PET-MAD searched for the face's reconstruction and the film's placing, and DFT relaxed the lowest that it found, with the ceramic's lower half held and the film's outer layers rigid. There is no dipole correction. Each material's crystal and surface energy, and an insulator's band edges, were calculated once beforehand, and aren't among this design's timed runs.", "check_against_measurements": {"summary": "The work of adhesion was compared with published wetting, mostly read at second hand (Samsonov 1980, Xiao 1996, Nicholas 1998, Frage 2002, and others). Nearly all is of liquid drops, whose works were divided by 0.78, the median ratio of the liquids' measured tensions to the calculated surface energies. Only six pairs on these crystals were scored, too few for a verdict. Changes between Ag, Cu, Co and Ni on TiN were 0.89 J/m² off, against 1.68 for predicting none. The one change of substrate was 2.7 J/m² off, against a single doubtful angle for Co on ZrN, so the least change is supported only for a change of metal. On TiN and TiC, Ag, Cu, Co and Sn came out 0.5 to 1.2 J/m² too high. Pairs that reacted in the laboratory or were disputed were left out, though some are allowed here, such as Co on TiC. The angle was not scored, and the height is unchecked. Those six are all on the rock salt structure. Two that were found later, Cu on Mo₂C and Ag on Ti₂SnC, were missed by 0.1 and 0.2 J/m². The second was calculated to wet fully, so its value is just twice silver's surface energy. The other structures are unchecked, as are films of Sb, Bi and compounds.", "properties": {"work of adhesion": {"bar": "missed, with an error in a change of 1.30 J/m² where at most 0.45 was allowed, on 4 independent changes where 8 were needed", "least_change_taken_as_resolved": "1.5 J/m²"}}}, "warnings": ["The pair was screened for reactions by a potential with no spin, which can miss this metal's."], "work_of_adhesion_J_per_m2": 3.65, "work_to_part_J_per_m2": 3.65, "work_to_part_before_sides_relax_J_per_m2": 4.21, "work_to_part_by_PET_MAD_J_per_m2": 3.42, "given_back_as_sides_relax_J_per_m2": {"film": 0.45, "ceramic": 0.11}, "contact_angle_degrees": 75, "metal_surface_energy_J_per_m2": 2.91, "ceramic_surface_energy_mean_of_both_faces_J_per_m2": 3.06, "first_layer_above_highest_ceramic_atom_angstrom": 1.98, "first_layer_to_nearest_ceramic_atom": {"Ni–Zr": {"least_angstrom": 2.37, "mean_angstrom": 2.61, "film_atoms": 12, "film_atoms_near_the_least": 9, "near_means_within_angstrom": 0.35}, "Ni–N": {"least_angstrom": 1.97, "mean_angstrom": 2.61, "film_atoms": 12, "film_atoms_near_the_least": 5, "near_means_within_angstrom": 0.35}}, "in_the_top_angstrom_of_a_cell_of_the_bare_face": "1 N and 1 Zr", "area_angstrom2": 74.1, "film_principal_strains": [0.0439, -0.0158], "angle_as_laid_between_film_shortest_in_plane_bond_and_face_shortest_repeat_degrees": 27.9, "k_mesh": [5, 2, 1], "structure_relaxed_by_PET_MAD": {"cell_angstrom": [[3.237, 4.577, 0.0], [-9.71, 9.154, 0.0], [0.0, 0.0, 26.199]], "elements": ["Zr", "Zr", "Zr", "Zr", "Zr", "N", "N", "N", "N", "N", "Zr", "Zr", "Zr", "Zr", "Zr", "N", "N", "N", "N", "N", "Zr", "Zr", "Zr", "Zr", "Zr", "N", "N", "N", "N", "N", "Zr", "Zr", "Zr", "Zr", "Zr", "N", "N", "N", "N", "N", "Zr", "Zr", "Zr", "Zr", "Zr", "N", "N", "N", "N", "N", "Zr", "Zr", "Zr", "Zr", "Zr", "N", "N", "N", "N", "N", "Ni", "Ni", "Ni", "Ni", "Ni", "Ni", "Ni", "Ni", "Ni", "Ni", "Ni", "Ni", "Ni", "Ni", "Ni", "Ni", "Ni", "Ni", "Ni", "Ni", "Ni", "Ni", "Ni", "Ni", "Ni", "Ni", "Ni", "Ni", "Ni", "Ni", "Ni", "Ni", "Ni", "Ni", "Ni", "Ni", "Ni", "Ni", "Ni", "Ni", "Ni", "Ni", "Ni", "Ni", "Ni", "Ni", "Ni", "Ni"], "positions_angstrom": [[-4.854, 11.445, 5.529], [-1.617, 6.868, 5.529], [-4.854, 6.868, 5.529], [1.619, 2.29, 5.529], [-1.617, 2.29, 5.529], [-4.854, 9.155, 5.5], [-1.617, 4.578, 5.5], [-4.854, 4.578, 5.5], [-8.091, 9.155, 5.5], [1.619, 4.578, 5.5], [-6.472, 9.156, 6.931], [-3.235, 4.578, 6.931], [-3.235, 9.156, 6.931], [-9.708, 9.156, 6.931], [0.001, 4.578, 6.931], [-6.472, 11.444, 6.994], [-3.236, 6.867, 6.994], [-6.472, 6.867, 6.994], [0.001, 2.29, 6.994], [0.001, 6.867, 6.994], [-4.855, 11.443, 8.634], [-1.618, 6.866, 8.634], [-4.855, 6.866, 8.634], [1.618, 2.289, 8.634], [-1.618, 2.289, 8.634], [-4.855, 9.154, 8.634], [-1.618, 4.577, 8.634], [-4.855, 4.577, 8.634], [-8.091, 9.154, 8.634], [1.618, 4.577, 8.634], [-6.475, 9.144, 10.26], [-3.238, 4.591, 10.274], [-3.236, 9.156, 10.278], [-0.005, -0.006, 10.247], [-0.006, 4.586, 10.248], [-6.475, 11.438, 10.261], [-3.236, 6.872, 10.305], [-6.463, 6.863, 10.292], [-0.004, 2.287, 10.249], [-0.006, 6.872, 10.269], [-4.892, 11.434, 11.933], [-1.57, 6.882, 11.97], [-4.862, 6.877, 11.999], [-8.12, 11.43, 11.895], [-1.615, 2.291, 11.917], [-4.868, 9.15, 11.971], [-1.602, 4.588, 11.932], [-4.834, 4.592, 11.978], [-8.123, 9.136, 11.922], [1.618, 4.572, 11.904], [-6.528, 9.173, 13.528], [-3.186, 4.614, 13.568], [-3.237, 9.164, 13.561], [-0.031, -0.018, 13.534], [0.019, 4.54, 13.526], [-6.524, 11.403, 13.369], [-3.197, 6.905, 13.425], [-6.524, 6.882, 13.369], [-0.002, 2.288, 13.36], [0.067, 6.841, 13.389], [-4.652, 17.796, 15.589], [-6.639, 16.251, 15.288], [-9.062, 15.54, 15.242], [-7.862, 18.608, 15.604], [-10.118, 17.63, 15.773], [-8.981, 20.84, 15.279], [-11.169, 19.846, 15.543], [-9.959, 23.24, 15.872], [-12.056, 22.272, 15.698], [-13.907, 20.863, 15.095], [-13.152, 24.875, 15.294], [-5.413, 14.124, 15.636], [-6.166, 12.508, 17.234], [-5.078, 15.935, 17.204], [-7.271, 14.801, 17.214], [-6.216, 18.19, 17.253], [-8.337, 16.961, 17.231], [-7.319, 20.407, 17.218], [-9.455, 19.335, 17.271], [-11.602, 18.159, 17.378], [-10.483, 21.508, 17.296], [-12.699, 20.516, 17.276], [-11.666, 24.047, 17.22], [-13.698, 22.754, 17.307], [-4.58, 17.612, 18.966], [-6.737, 16.468, 18.966], [-8.895, 15.324, 18.966], [-7.816, 18.757, 18.966], [-9.974, 17.612, 18.966], [-8.895, 21.045, 18.966], [-11.053, 19.901, 18.966], [-9.974, 23.334, 18.966], [-12.131, 22.19, 18.966], [-14.289, 21.045, 18.966], [-13.21, 24.478, 18.966], [-5.658, 14.18, 18.966], [-6.198, 12.463, 20.699], [-5.119, 15.896, 20.699], [-7.276, 14.752, 20.699], [-6.198, 18.184, 20.699], [-8.355, 17.04, 20.699], [-7.276, 20.473, 20.699], [-9.434, 19.329, 20.699], [-11.592, 18.184, 20.699], [-10.513, 21.617, 20.699], [-12.671, 20.473, 20.699], [-11.592, 23.906, 20.699], [-13.75, 22.762, 20.699]]}, "structure_relaxed_by_DFT": {"cell_angstrom": [[3.237, 4.577, 0.0], [-9.71, 9.154, 0.0], [0.0, 0.0, 26.199]], "elements": ["Zr", "Zr", "Zr", "Zr", "Zr", "N", "N", "N", "N", "N", "Zr", "Zr", "Zr", "Zr", "Zr", "N", "N", "N", "N", "N", "Zr", "Zr", "Zr", "Zr", "Zr", "N", "N", "N", "N", "N", "Zr", "Zr", "Zr", "Zr", "Zr", "N", "N", "N", "N", "N", "Zr", "Zr", "Zr", "Zr", "Zr", "N", "N", "N", "N", "N", "Zr", "Zr", "Zr", "Zr", "Zr", "N", "N", "N", "N", "N", "Ni", "Ni", "Ni", "Ni", "Ni", "Ni", "Ni", "Ni", "Ni", "Ni", "Ni", "Ni", "Ni", "Ni", "Ni", "Ni", "Ni", "Ni", "Ni", "Ni", "Ni", "Ni", "Ni", "Ni", "Ni", "Ni", "Ni", "Ni", "Ni", "Ni", "Ni", "Ni", "Ni", "Ni", "Ni", "Ni", "Ni", "Ni", "Ni", "Ni", "Ni", "Ni", "Ni", "Ni", "Ni", "Ni", "Ni", "Ni"], "positions_angstrom": [[-4.854, 11.445, 5.529], [-1.617, 6.868, 5.529], [-4.854, 6.868, 5.529], [1.619, 2.29, 5.529], [-1.617, 2.29, 5.529], [-4.854, 9.155, 5.5], [-1.617, 4.578, 5.5], [-4.854, 4.578, 5.5], [-8.091, 9.155, 5.5], [1.619, 4.578, 5.5], [-6.472, 9.156, 6.931], [-3.235, 4.578, 6.931], [-3.235, 9.156, 6.931], [-9.708, 9.156, 6.931], [0.001, 4.578, 6.931], [-6.472, 11.444, 6.994], [-3.236, 6.867, 6.994], [-6.472, 6.867, 6.994], [0.001, 2.29, 6.994], [0.001, 6.867, 6.994], [-4.855, 11.443, 8.634], [-1.618, 6.866, 8.634], [-4.855, 6.866, 8.634], [1.618, 2.289, 8.634], [-1.618, 2.289, 8.634], [-4.855, 9.154, 8.634], [-1.618, 4.577, 8.634], [-4.855, 4.577, 8.634], [-8.091, 9.154, 8.634], [1.618, 4.577, 8.634], [-6.472, 9.142, 10.26], [-3.241, 4.579, 10.277], [-3.23, 9.155, 10.277], [-0.002, -0.006, 10.251], [-0.004, 4.581, 10.253], [-6.476, 11.436, 10.253], [-3.236, 6.867, 10.29], [-6.467, 6.861, 10.273], [-0.002, 2.285, 10.246], [-0.006, 6.868, 10.261], [-4.878, 11.438, 11.917], [-1.58, 6.875, 11.953], [-4.865, 6.864, 11.974], [-8.108, 11.43, 11.891], [-1.613, 2.277, 11.902], [-4.863, 9.149, 11.925], [-1.604, 4.58, 11.901], [-4.841, 4.582, 11.932], [-8.114, 9.14, 11.889], [1.62, 4.569, 11.88], [-6.512, 9.168, 13.472], [-3.197, 4.597, 13.501], [-3.235, 9.151, 13.493], [-0.02, -0.018, 13.492], [0.015, 4.54, 13.475], [-6.508, 11.402, 13.356], [-3.223, 6.887, 13.431], [-6.522, 6.884, 13.361], [0.0, 2.292, 13.334], [0.056, 6.832, 13.358], [-4.628, 17.791, 15.604], [-6.637, 16.279, 15.283], [-9.032, 15.542, 15.238], [-7.855, 18.631, 15.601], [-10.063, 17.656, 15.765], [-8.89, 20.869, 15.25], [-11.147, 19.913, 15.459], [-9.96, 23.286, 15.818], [-12.064, 22.309, 15.695], [-13.976, 20.914, 15.103], [-13.191, 24.831, 15.293], [-5.473, 14.141, 15.654], [-6.156, 12.504, 17.216], [-5.08, 15.95, 17.205], [-7.274, 14.826, 17.198], [-6.211, 18.21, 17.23], [-8.33, 16.982, 17.22], [-7.314, 20.437, 17.206], [-9.457, 19.376, 17.236], [-11.598, 18.191, 17.316], [-10.465, 21.545, 17.253], [-12.667, 20.532, 17.246], [-11.64, 24.066, 17.209], [-13.697, 22.787, 17.275], [-4.572, 17.635, 18.956], [-6.729, 16.491, 18.956], [-8.887, 15.347, 18.956], [-7.808, 18.779, 18.956], [-9.966, 17.635, 18.956], [-8.887, 21.068, 18.956], [-11.045, 19.924, 18.956], [-9.966, 23.357, 18.956], [-12.124, 22.212, 18.956], [-14.281, 21.068, 18.956], [-13.202, 24.501, 18.956], [-5.65, 14.202, 18.956], [-6.19, 12.486, 20.689], [-5.111, 15.919, 20.689], [-7.269, 14.774, 20.689], [-6.19, 18.207, 20.689], [-8.348, 17.063, 20.689], [-7.269, 20.496, 20.689], [-9.426, 19.352, 20.689], [-11.584, 18.207, 20.689], [-10.505, 21.64, 20.689], [-12.663, 20.496, 20.689], [-11.584, 23.929, 20.689], [-13.742, 22.784, 20.689]]}, "run_times": ["search of a film's placings with PET-MAD (108 atoms): 60 s on 16 vCPUs (AMD EPYC).", "r²SCAN+rVV10 relaxation of a slab (108 atoms): 1,494 s on 60 vCPUs (Intel Xeon).", "r²SCAN+rVV10 relaxation of a slab, 4 runs (48 to 60 atoms): 55 to 1,906 s each on 16 vCPUs (AMD EPYC)."]}